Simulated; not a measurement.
{"formula": "Hf6CrIn2", "space_group": "P-62m", "property": "orbital make-up of the electronic states", "method": {"name": "r²SCAN, with Löwdin's projections of the states", "program": "our DFT code", "known_error": "In our tests on 61 crystals, our DFT code and VASP agreed within 0.05 eV on a centre and 1 point on a share nine times in ten, but another choice of orbitals often changes a share by 10 to 60% of itself, and typically moves a centre by 0.1 eV, or by 0.3 for an early metal's d and 0.7 for a metal's p."}, "notes": ["Our DFT code projects the states on free atoms' orbitals, made orthogonal by Löwdin's method, and our own script averages over energy, so counts and shares are approximate.", "A shell's centre is the mean energy of the middle 80% of its filled states, over all its element's atoms, and its marks are the means around their 10% and 90% points. Its count includes its share of the bonds, so a formally empty shell has one too.", "Energies are from the Fermi level, and states are counted down to −17 eV. A shell may have gaps between its marks, so its centre is a mean and needn't be a level. Weight in a distant band can pull a mark far out, and the centre too.", "Densities of states are of both spins, and are converged to about 5%, except beside narrow peaks and in dips. Those at the Fermi level are averaged over about 0.1 eV, so beside a steep edge they take in its tail.", "The rest of the states lies in shells that aren't named, such as most elements' outer s, or in no orbital, as between the atoms. Most metals' empty p shells aren't projected on, so their neighbours' counts and shares take in part of that weight.", "These states are calculated without spin–orbit coupling, which would split Hf 5d and In 5p.", "The remaining notes are on the crystal's structure and ground state.", "r²SCAN puts the magnetic metals Cr, Fe and Co too low in energy beside many of their compounds, so one that has been made can seem unstable, most of all where that element is among its competing phases.", "r²SCAN can give a metal moments that are too large, or that the real one lacks, and can choose the wrong order."], "values": {"filled_shells": {"Hf 5d": {"electrons_per_atom": 3.0, "centre_eV": -1.51, "lower_mark_eV": -3.9, "upper_mark_eV": -0.3}, "Cr 3d": {"electrons_per_atom": 5.1, "centre_eV": -1.94, "lower_mark_eV": -2.9, "upper_mark_eV": -0.7}, "In 5s": {"electrons_per_atom": 1.1, "centre_eV": -6.01, "lower_mark_eV": -7.8, "upper_mark_eV": -2.5}, "In 5p": {"electrons_per_atom": 2.5, "centre_eV": -2.37, "lower_mark_eV": -5.4, "upper_mark_eV": -0.6}}, "states_at_the_fermi_level_per_eV_per_atom": 0.8, "mean_states_per_eV_per_atom_in_ranges_from_the_fermi_level": {"−1.5 to 0 eV": 1.09, "−0.3 to 0 eV": 0.93, "0 to 0.3 eV": 0.67, "0 to 1.5 eV": 0.72}, "shares_at_the_fermi_level_percent": {"Hf 5d": 76, "In 5p": 7, "Cr 3d": 6, "the rest": 10}, "states_at_the_fermi_level_per_eV_per_atom_of_its_element": {"Hf 5d": 0.91, "Cr 3d": 0.46, "In 5s": 0.016, "In 5p": 0.26}}, "structure": {"cell": {"a": 8.07, "c": 3.409}, "sites": [["Hf", "3f", 0.3747, 0, 0], ["Hf", "3g", 0.7454, 0, 0.5], ["Cr", "1a", 0, 0, 0], ["In", "2d", "1/3", "2/3", 0.5]], "relaxed_in": "r²SCAN", "starting_structure": "a calculated one from the Alexandria database"}, "ground_state": {"method": "r²SCAN", "program": "our DFT code", "energy_above_hull_meV_per_atom": 49, "magnetic_order": "antiferromagnetic"}, "notes_on_the_results": {"notes": ["Within 1.5 eV of the Fermi level the density of states, per eV and atom and averaged over about 0.1 eV, is highest (1.49) at −0.90 eV. It stays above half of that from −1.78 to +0.13 eV, which reaches beyond those 1.5 eV. Within 1.5 eV of the Fermi level it is lowest (0.44) at +0.35 eV."]}, "run_times": {"this_property": ["Our DFT code, r²SCAN single point with density of states (18 atoms, 6×6×6 k-mesh, 11×11×11 k-mesh for the density of states, spin-polarised): 18 min on 16 vCPUs (Intel Xeon)."]}}